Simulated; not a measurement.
{"formula": "La4Mg", "space_group": "I4/m", "property": "orbital make-up of the electronic states", "method": {"name": "r²SCAN, with Löwdin's projections of the states", "program": "our DFT code", "known_error": "In our tests on 61 crystals, our DFT code and VASP agreed within 0.05 eV on a centre and 1 point on a share nine times in ten, but another choice of orbitals often changes a share by 10 to 60% of itself, and typically moves a centre by 0.1 eV, or by 0.3 for an early metal's d and 0.7 for a metal's p."}, "notes": ["Our DFT code projects the states on free atoms' orbitals, made orthogonal by Löwdin's method, and our own script averages over energy, so counts and shares are approximate.", "A shell's centre is the mean energy of the middle 80% of its filled states, over all its element's atoms, and its marks are the means around their 10% and 90% points. Its count includes its share of the bonds, so a formally empty shell has one too.", "Energies are from the Fermi level, and states are counted down to −12 eV, or −17 for La 5d. A shell may have gaps between its marks, so its centre is a mean and needn't be a level. Weight in a distant band can pull a mark far out, and the centre too.", "Densities of states are of both spins, and are converged to about 5%, except beside narrow peaks and in dips. Those at the Fermi level are averaged over about 0.1 eV, so beside a steep edge they take in its tail.", "The rest of the states lies in shells that aren't named, such as most elements' outer s, or in no orbital, as between the atoms. Most metals' empty p shells aren't projected on, so their neighbours' counts and shares take in part of that weight.", "The d shell of La is wide enough to take in part of the neighbours' states, so its weight in the filled states and at the Fermi level can be too high.", "The f shell of La is empty in the free atom, so its count is mixed in from other states, and its weight in the filled states and at the Fermi level depends much on the projection."], "caution": "The crystal's structure or ground state is in some doubt; see the notes after the results.", "structure": {"cell": {"a": 8.193, "c": 5.09}, "sites": [["La", "8h", 0.1963, 0.3874, 0], ["Mg", "2a", 0, 0, 0]], "relaxed_in": "r²SCAN", "starting_structure": "a calculated one from the Alexandria database"}, "values": {"filled_shells": {"La 5d": {"electrons_per_atom": 2.5, "centre_eV": -0.87, "lower_mark_eV": -2.1, "upper_mark_eV": -0.2}, "La 4f": {"electrons_per_atom": 0.1, "centre_eV": -0.55, "lower_mark_eV": -1.4, "upper_mark_eV": -0.1}}, "states_at_the_fermi_level_per_eV_per_atom": 1.23, "mean_states_per_eV_per_atom_in_ranges_from_the_fermi_level": {"−1.5 to 0 eV": 1.37, "−0.3 to 0 eV": 1.33, "0 to 0.3 eV": 1.25, "0 to 1.5 eV": 1.5}, "shares_at_the_fermi_level_percent": {"La 5d": 78, "La 4f": 7, "the rest": 14}, "states_at_the_fermi_level_per_eV_per_atom_of_its_element": {"La 5d": 1.2, "La 4f": 0.11}}, "ground_state": {"method": "r²SCAN", "program": "our DFT code", "energy_above_hull_meV_per_atom": 38, "magnetic_order": "none"}, "notes_on_the_results": {"notes": ["Within 1.5 eV of the Fermi level the density of states, per eV and atom and averaged over about 0.1 eV, is highest (1.98) at +1.35 eV. Within 1.5 eV of the Fermi level it is lowest (0.97) at −1.35 eV.", "The remaining notes are on the crystal's structure and ground state.", "The crystal lies 38 meV per atom above another structure of this formula, one from the Materials Project in space group I4/mmm."]}, "run_times": {"this_property": ["Our DFT code, r²SCAN single point with density of states (5 atoms, 8×8×8 k-mesh, 15×15×15 k-mesh for the density of states): 15 s on 16 vCPUs (AMD EPYC)."]}}